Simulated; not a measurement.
{"formula": "LaNiRhSn2", "space_group": "P4/nmm", "property": "relaxed structure and formation energy", "method": {"name": "r²SCAN", "program": "dft", "known_error": "On alloys and other crystals with few anions or none in our tests, it missed measured formation enthalpies by 0.05 eV per atom and volumes by 1.5% on average. Its competing phases and elements may have used any of our builds. Put on one zero, their energies agreed within 0.13 meV per atom in nine of ten, but about one magnetic run in fifty ended in another state."}, "notes": ["A learned potential took the relaxation's first steps, and DFT finished it. No distortion of lower symmetry was looked for, except any that an order of spins or orbitals brings, so the crystal may be unstable against one.", "The values with spin–orbit coupling rest on a further run, with no atom moved. All the others leave it out.", "The hull is built from a list of measured and predicted phases of these elements, in the same method. Most of those were relaxed by a learned potential and then loosely by DFT, which in a few left the potential's cell as it was.", "In our tests the cohesive energies of 22 transition metals missed by 0.4 eV per atom on average, and a compound carries its elements' errors in proportion.", "The states at the Fermi level are averaged over about 0.1 eV.", "A label such as Sn1 counts that element's sites, in the structure's order.", "The formation energy is relative to double hcp La, ferromagnetic fcc Ni, fcc Rh and grey Sn.", "Our list of phases has no other structure of this formula, so none was compared.", "r²SCAN puts grey tin, the reference for Sn, about 0.1 eV per atom too far below white tin, the metal (against the real difference in Mehl et al., arXiv:2010.07168). So a metal's formation energy can be about 0.1 eV too high for each Sn atom, as our fit to measured intermetallics also finds, with a wide scatter. That changes its energy above the hull only where elemental Sn is a competing phase."], "values": {"formation_energy_eV_per_atom": -0.713, "energy_above_hull_meV_per_atom": 0, "cohesive_energy_eV_per_atom": 4.82, "band_gap_eV": 0.0, "states_at_fermi_level_per_eV_per_atom": 0.47, "unenhanced_sommerfeld_coefficient_mJ_per_K2_per_mol_of_atoms": 1.11, "density_g_per_cm3": 8.56, "volume_Å3_per_atom": 20.86, "magnetic_order": "none", "formation_energy_with_spin_orbit_eV_per_atom": -0.713, "band_gap_with_spin_orbit_eV": 0.0, "states_at_fermi_level_with_spin_orbit_per_eV_per_atom": 0.47, "dimensions_of_bonding": 3, "is_polar": false, "nearest_neighbours_Å": {"Ni–Sn": 2.53, "Rh–Sn": 2.64, "La–Sn": 3.37}, "neighbours": {"La": "8 Sn (4 at 3.37 and 4 at 3.45 Å), 4 Ni at 3.42 Å and 4 Rh at 3.44 Å [1 more Sn at 4.04 Å]", "Ni": "5 Sn (1 at 2.53 and 4 at 2.58 Å) and 4 La at 3.42 Å", "Rh": "4 Sn at 2.64 Å, 4 Rh at 3.15 Å and 4 La at 3.44 Å", "Sn1": "4 Ni at 2.58 Å, 4 Sn at 3.15 Å and 4 La at 3.45 Å [distorted cuboctahedron]", "Sn2": "1 Ni at 2.53 Å, 4 Rh at 2.64 Å and 4 La at 3.37 Å [1 more La at 4.04 Å]"}, "lowest_mixture_of_other_formulas": [{"formula": "LaRh2Sn2", "space_group": "P4/nmm", "share_of_atoms": 0.5, "formation_energy_eV_per_atom": -0.813, "structure_is_from": "OQMD"}, {"formula": "LaNi2Sn2", "space_group": "P2_1/m", "share_of_atoms": 0.5, "formation_energy_eV_per_atom": -0.578, "structure_is_from": "OQMD"}], "energy_above_that_mixture_meV_per_atom": -18}, "structure": {"origin_choice": 2, "cell": {"a": 4.459, "c": 10.496}, "sites": [["La", "2c", 0.25, 0.25, 0.2495], ["Ni", "2c", 0.25, 0.25, 0.6244], ["Rh", "2a", 0.75, 0.25, 0], ["Sn", "2b", 0.75, 0.25, 0.5], ["Sn", "2c", 0.25, 0.25, 0.865]], "relaxed_in": "r²SCAN", "before_relaxation": {"source": "a calculated one from the Open Quantum Materials Database", "space_group": "P4/nmm", "origin_choice": 2, "cell": {"a": 4.486, "c": 10.52}, "sites": [["La", "2c", 0.25, 0.25, 0.2477], ["Ni", "2c", 0.25, 0.25, 0.6249], ["Rh", "2a", 0.75, 0.25, 0], ["Sn", "2b", 0.75, 0.25, 0.5], ["Sn", "2c", 0.25, 0.25, 0.8639]]}}, "notes_on_the_results": {"notes": ["The relaxed crystal is itself among the listed phases, one from OQMD.", "No lower state came from starting with parallel or opposed spins."]}, "run_times": {"relaxation_and_ground_state": ["The learned potential PET-OMat, first guess at the structure, which DFT may not use (10 atoms): 9 s on 4 vCPUs (AMD EPYC).", "r²SCAN single point, 9 runs: from 9 s (10 atoms, 144 k-points, light settings) to 46 s (20 atoms, 72 k-points, spin-polarised, light settings) on 4 vCPUs (AMD EPYC), summing to 3.3 min.", "r²SCAN single point, 2 runs (20 atoms, 72 k-points, spin-polarised, light settings): 21 to 22 s each on 16 vCPUs.", "r²SCAN relaxation, 2 runs (10 atoms, 4 steps): 10 s (196 k-points) and 14 s (432 k-points) on 16 vCPUs (AMD EPYC).", "r²SCAN single point with band energies (10 atoms, 256 k-points, bands at 121 k-points): 16 s on 16 vCPUs (AMD EPYC).", "r²SCAN single point with density of states (10 atoms, 147 k-points, 1,176-point k-mesh for the density of states): 8 s on 16 vCPUs (AMD EPYC).", "r²SCAN+SOC single point with density of states (10 atoms, 147 k-points, 1,176-point k-mesh for the density of states): 30 s on 16 vCPUs (AMD EPYC).", "Together these used 46 vCPU-minutes."]}}